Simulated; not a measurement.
{"material": "amorphous SiO₂/largely crystalline HfO₂ with an oxide layer of Na", "family": "dipole layers between amorphous silica and largely crystalline hafnia", "design": {"dopant": "Na", "codopant": null, "share": 50}, "added_cations_1e14_per_cm2": {"Na": 7.26}, "method": "Learned potentials made this structure. NEP89 quenched the two films, and PET-MAD relaxed them, and then, with every mass set to 25 u, melted the middle of the stack at 5000 K, held it at 3200 K for 4.5 ps, cooled it to 1400 K in 9 ps and then to 100 K, and relaxed it. r²SCAN at 500 eV (PAW, Γ point, dipole correction) then relaxed it for up to 12 steps, towards 0.12 eV/Å. Atoms tagged 0 stayed where the potentials put them, and those tagged 2 moved as one body. The undoped stacks' and crystalline oxides' values were calculated beforehand in the DFT code, with the same PAW files. A threshold shift is the vacuum step of a blank, which is the same stack with a layer of HfO₂, less this stack's.", "check_against_measurements": "This method missed its check: for six elements, differences between mean shifts were 0.32 V off, where 0.25 was allowed and predicting no change gives 0.44. That supports a large change's direction, and not its size. The other quantities are unchecked. No measured shift was compared for Na.", "limits": "There is no silicon channel, gate metal or fixed charge, and the layer was put at the interface by hand. The potentials have no explicit long-range electrostatics. PET-MAD's energies favour large dipoles more than r²SCAN's do, so it probably exaggerates differences between layers. The slab's free faces can set its gap. The melt's height is fixed by an assumed volume for each oxide, which the added thickness mostly repeats.", "note": "This is one small glass. Its step scatters from glass to glass by 0.6 to 1.2 V, depending on the layer, so only the mean of many is a prediction. A state's shares are as the DFT code divides it among the atoms, and another division would give other shares.", "zero_of_the_shifts": "The blank only adds HfO₂ to HfO₂, which should shift nothing, yet its vacuum step lies 0.26 ± 0.05 V from that of the stack with no layer, for an unknown cause. So the zero of these shifts is unsure by about that much, and those from the blank were mostly more negative than the measured ones.", "threshold_shift_of_all_cells_V": {"mean": -1.595, "standard_error": 0.097, "cells": 127, "mean_from_the_stack_with_no_layer": -1.33}, "r2SCAN": {"vacuum_step_hafnia_less_silica_eV": -0.021, "slab_gap_eV": 3.963, "highest_filled_state_shares": {"Si": 0.0, "O": 0.95, "Hf": 0.05, "Na": 0.0}, "lowest_empty_state_shares": {"Si": 0.15, "O": 0.61, "Hf": 0.03, "Na": 0.2}, "threshold_shift_V": -1.672, "largest_force_left_eV_per_angstrom": 0.104, "dopants": {"Na": {"effective_coordination_number": 3.53, "oxygen_bond_angstrom": 2.33, "share_of_its_oxygens_on_Si": 0.56, "share_of_its_oxygens_on_Hf": 0.52}}, "Si_O_Si_bridges": 45, "oxygens_on_one_Si": 7, "O_O_bonds": 0}, "structure_from_the_learned_potentials": {"cell_angstrom": [10.5, 10.5, 28.0], "elements": "Si O O O O O Si O O O O O Si Si O Si O O O Si O O O Si O Si Si Si O O Si Si O Si Si Si O O O Si Si O Si O O Si O O O O O Si O Si O O O O Si O Si O Si O O O O O O O O O O O O O O O Hf Hf O O O O O Hf Hf Hf Hf O O O O O O O Hf O Hf Hf O Hf O Hf Hf O O O O O Hf O O O O O O Hf O O O Hf O O Hf Hf O Hf O O Hf O Hf Hf O Hf O O O O O O Hf Hf O Na Na O Na Na O O Na Na Na Na", "tags": "110111110011111110000100100001110110001000001000001010101010001011100111111222121221212111212211212222212221112112122112121111122212212211122211111111111111", "positions_angstrom": [[0.505, 1.617, 11.625], [1.838, 3.498, 17.33], [5.498, 1.942, 7.672], [5.462, 7.842, 11.768], [9.64, 2.376, 12.264], [3.625, 7.313, 10.008], [2.362, 6.515, 9.345], [2.257, 8.787, 12.054], [8.62, 5.064, 6.572], [3.021, 6.167, 7.878], [3.362, 0.681, 12.724], [7.655, 3.314, 10.778], [4.761, 8.361, 10.378], [8.031, 2.557, 12.252], [4.287, 5.572, 12.744], [8.107, 5.328, 13.323], [6.15, 5.428, 10.929], [2.45, 4.68, 5.669], [6.457, 4.384, 7.901], [3.416, 8.642, 6.133], [3.221, 0.674, 7.312], [8.183, 5.631, 9.194], [1.993, 8.897, 6.929], [6.089, 3.212, 6.85], [9.147, 5.859, 14.365], [8.752, 9.887, 7.194], [2.376, 6.126, 6.364], [6.188, 8.374, 7.684], [5.011, 3.895, 5.846], [3.862, 1.915, 9.776], [3.268, 6.077, 13.96], [2.774, 10.227, 11.515], [9.232, 0.253, 5.895], [7.677, 4.93, 10.569], [2.165, 1.582, 13.429], [0.744, 7.982, 7.456], [3.233, 3.182, 7.665], [9.786, 8.64, 7.367], [1.105, 7.538, 8.988], [7.53, 5.58, 7.688], [8.826, 3.444, 6.473], [0.48, 1.343, 7.512], [0.002, 1.269, 5.953], [3.533, 9.895, 5.103], [1.953, 5.235, 10.165], [3.462, 3.5, 6.065], [7.404, 2.807, 6.002], [4.726, 8.61, 7.066], [8.807, 0.345, 8.514], [3.287, 2.171, 5.159], [6.706, 6.177, 13.427], [3.953, 1.818, 8.214], [0.672, 8.508, 14.154], [2.821, 0.724, 5.706], [2.535, 1.914, 14.934], [9.991, 2.781, 5.546], [7.166, 1.262, 12.479], [9.069, 2.975, 8.015], [5.641, 6.294, 12.214], [6.768, 6.92, 7.266], [9.789, 1.638, 8.572], [0.836, 6.633, 6.526], [1.949, 7.962, 13.388], [7.237, 9.408, 7.02], [4.11, 9.827, 10.627], [10.417, 2.027, 10.01], [1.508, 0.459, 10.835], [3.229, 7.18, 5.452], [1.272, 0.677, 5.192], [8.659, 5.511, 11.762], [7.687, 3.74, 13.403], [5.978, 8.526, 9.293], [3.735, 5.248, 19.042], [8.91, 8.931, 19.069], [9.152, 1.763, 19.188], [10.078, 5.361, 22.848], [2.021, 5.367, 22.887], [7.589, 3.619, 21.079], [2.877, 1.887, 16.972], [0.873, 0.112, 22.468], [3.512, 5.138, 15.202], [10.115, 3.611, 20.891], [2.022, 8.86, 22.887], [8.979, 5.5, 19.239], [4.822, 5.373, 22.829], [10.296, 0.018, 18.768], [3.453, 8.866, 21.353], [2.373, 5.412, 17.05], [10.075, 7.351, 15.432], [3.75, 8.908, 19.268], [4.824, 1.872, 22.831], [3.367, 7.716, 14.229], [10.115, 7.113, 20.891], [4.864, 7.118, 20.87], [1.386, 0.536, 17.638], [6.294, 1.901, 18.987], [8.706, 5.369, 21.375], [0.753, 0.782, 13.193], [8.705, 1.869, 21.375], [0.873, 7.114, 22.47], [7.591, 7.121, 21.08], [6.114, 0.121, 22.463], [4.823, 8.87, 22.827], [2.399, 9.049, 17.729], [0.874, 3.612, 22.47], [2.335, 0.113, 21.069], [4.863, 3.616, 20.874], [6.184, 8.831, 18.828], [9.04, 6.974, 17.206], [6.197, 5.22, 18.877], [6.115, 3.62, 22.462], [1.746, 2.722, 12.221], [6.602, 0.152, 17.117], [7.263, 5.371, 22.892], [3.662, 1.864, 19.137], [2.337, 3.616, 21.072], [10.078, 8.869, 22.847], [7.708, 8.865, 17.283], [1.194, 5.911, 18.584], [2.025, 1.862, 22.887], [1.077, 8.914, 19.304], [6.115, 7.12, 22.459], [9.107, 0.234, 17.132], [7.752, 3.59, 16.9], [7.757, 5.441, 17.698], [10.368, 7.248, 18.799], [3.839, 10.453, 17.151], [3.454, 1.865, 21.355], [7.265, 1.872, 22.897], [7.587, 0.122, 21.081], [4.952, 3.554, 18.806], [7.262, 8.872, 22.893], [3.453, 5.368, 21.355], [5.149, 0.08, 18.71], [2.334, 7.116, 21.068], [8.705, 8.871, 21.374], [3.462, 7.287, 17.307], [0.975, 5.996, 15.84], [6.509, 7.042, 17.151], [4.862, 0.119, 20.874], [10.082, 1.863, 22.844], [10.113, 0.109, 20.888], [5.008, 7.093, 18.654], [7.809, 1.747, 17.694], [4.575, 3.04, 16.922], [10.402, 10.457, 15.221], [1.555, 3.355, 9.091], [0.598, 8.418, 16.951], [5.474, 3.883, 15.062], [3.58, 3.848, 11.075], [1.829, 6.304, 13.13], [8.43, 8.742, 15.39], [7.036, 9.981, 13.939], [5.729, 1.108, 10.741], [0.326, 3.806, 18.909], [0.54, 4.898, 11.964]]}, "structure_after_r2SCAN": {"cell_angstrom": [10.5, 10.5, 28.0], "elements": "Si O O O O O Si O O O O O Si Si O Si O O O Si O O O Si O Si Si Si O O Si Si O Si Si Si O O O Si Si O Si O O Si O O O O O Si O Si O O O O Si O Si O Si O O O O O O O O O O O O O O O Hf Hf O O O O O Hf Hf Hf Hf O O O O O O O Hf O Hf Hf O Hf O Hf Hf O O O O O Hf O O O O O O Hf O O O Hf O O Hf Hf O Hf O O Hf O Hf Hf O Hf O O O O O O Hf Hf O Na Na O Na Na O O Na Na Na Na", "tags": "110111110011111110000100100001110110001000001000001010101010001011100111111222121221212111212211212222212221112112122112121111122212212211122211111111111111", "positions_angstrom": [[0.458, 1.627, 11.601], [1.83, 3.591, 17.224], [5.498, 1.942, 7.672], [5.462, 7.955, 11.749], [9.592, 2.374, 12.245], [3.664, 7.279, 9.988], [2.369, 6.517, 9.348], [2.247, 8.751, 11.915], [8.62, 5.064, 6.572], [3.021, 6.167, 7.878], [3.304, 0.657, 12.632], [7.651, 3.378, 10.743], [4.744, 8.391, 10.345], [7.993, 2.622, 12.22], [4.395, 5.659, 12.72], [8.174, 5.394, 13.28], [6.232, 5.572, 10.886], [2.45, 4.68, 5.669], [6.457, 4.384, 7.901], [3.416, 8.642, 6.133], [3.221, 0.674, 7.312], [8.232, 5.652, 9.158], [1.993, 8.897, 6.929], [6.089, 3.212, 6.85], [9.228, 5.85, 14.335], [8.752, 9.887, 7.194], [2.376, 6.126, 6.364], [6.188, 8.374, 7.684], [5.011, 3.895, 5.846], [3.836, 1.934, 9.772], [3.338, 6.151, 13.923], [2.712, 10.22, 11.417], [9.232, 0.253, 5.895], [7.731, 4.992, 10.55], [2.146, 1.592, 13.363], [0.744, 7.982, 7.456], [3.233, 3.182, 7.665], [9.786, 8.64, 7.367], [1.12, 7.547, 8.985], [7.53, 5.58, 7.688], [8.826, 3.444, 6.473], [0.48, 1.343, 7.512], [0.002, 1.269, 5.953], [3.533, 9.895, 5.103], [1.951, 5.237, 10.162], [3.462, 3.5, 6.065], [7.404, 2.807, 6.002], [4.726, 8.61, 7.066], [8.807, 0.345, 8.514], [3.287, 2.171, 5.159], [6.833, 6.34, 13.352], [3.953, 1.818, 8.214], [0.644, 8.515, 13.975], [2.821, 0.724, 5.706], [2.548, 1.959, 14.84], [9.991, 2.781, 5.546], [7.095, 1.353, 12.454], [9.069, 2.975, 8.015], [5.719, 6.414, 12.184], [6.768, 6.92, 7.266], [9.789, 1.638, 8.572], [0.836, 6.633, 6.526], [1.949, 7.956, 13.274], [7.237, 9.408, 7.02], [4.04, 9.845, 10.499], [10.387, 2.059, 10.0], [1.419, 0.445, 10.781], [3.229, 7.18, 5.452], [1.272, 0.677, 5.192], [8.748, 5.538, 11.723], [7.665, 3.828, 13.347], [5.983, 8.548, 9.282], [3.75, 5.344, 18.899], [8.924, 9.033, 18.947], [9.151, 1.872, 19.064], [10.09, 5.471, 22.738], [2.033, 5.477, 22.777], [7.601, 3.729, 20.969], [2.887, 1.993, 16.899], [0.884, 0.222, 22.358], [3.634, 5.226, 15.16], [10.127, 3.721, 20.781], [2.034, 8.971, 22.777], [8.98, 5.607, 19.13], [4.834, 5.483, 22.719], [10.3, 0.124, 18.66], [3.465, 8.976, 21.243], [2.431, 5.5, 16.988], [10.115, 7.42, 15.357], [3.767, 9.029, 19.156], [4.836, 1.982, 22.721], [3.362, 7.798, 14.142], [10.126, 7.223, 20.781], [4.875, 7.228, 20.76], [1.397, 0.645, 17.547], [6.318, 2.0, 18.875], [8.718, 5.479, 21.265], [0.724, 0.803, 13.15], [8.717, 1.979, 21.265], [0.885, 7.224, 22.36], [7.603, 7.231, 20.97], [6.126, 0.231, 22.353], [4.834, 8.98, 22.717], [2.415, 9.158, 17.628], [0.886, 3.723, 22.36], [2.346, 0.223, 20.959], [4.874, 3.726, 20.764], [6.203, 8.937, 18.712], [9.063, 7.059, 17.103], [6.216, 5.326, 18.779], [6.127, 3.73, 22.352], [1.715, 2.72, 12.144], [6.606, 0.246, 16.999], [7.274, 5.481, 22.782], [3.677, 1.972, 19.02], [2.349, 3.726, 20.962], [10.09, 8.979, 22.737], [7.721, 8.964, 17.179], [1.199, 6.01, 18.469], [2.036, 1.972, 22.777], [1.084, 9.013, 19.187], [6.127, 7.231, 22.349], [9.115, 0.334, 17.018], [7.738, 3.697, 16.792], [7.764, 5.541, 17.598], [10.378, 7.344, 18.71], [3.849, 10.557, 17.046], [3.466, 1.976, 21.245], [7.277, 1.982, 22.787], [7.599, 0.232, 20.971], [4.99, 3.652, 18.707], [7.274, 8.982, 22.783], [3.465, 5.478, 21.245], [5.163, 0.183, 18.599], [2.346, 7.226, 20.958], [8.717, 8.982, 21.264], [3.492, 7.399, 17.213], [1.083, 6.133, 15.731], [6.521, 7.141, 17.043], [4.874, 0.229, 20.764], [10.094, 1.973, 22.734], [10.125, 0.219, 20.778], [5.03, 7.2, 18.548], [7.815, 1.844, 17.571], [4.586, 3.135, 16.826], [10.417, 10.478, 15.159], [1.598, 3.325, 9.159], [0.611, 8.548, 16.818], [5.62, 3.975, 15.057], [3.621, 3.914, 11.101], [1.916, 6.295, 13.042], [8.465, 8.814, 15.285], [7.129, 10.022, 13.857], [5.657, 1.11, 10.786], [0.266, 3.908, 18.76], [0.576, 4.878, 11.996]]}, "run_times": ["melt and quench of 2 cells with the learned potential PET-MAD, 64 runs (156 atoms): 2,113 to 5,849 s each on 4 vCPUs (AMD EPYC, Intel Xeon).", "r²SCAN relaxation, 127 runs (156 atoms): 108 to 734 s each on 16 vCPUs (AMD EPYC, Intel Xeon).", "HSE06 single point, 4 runs (156 atoms): 373 to 751 s each on 16 vCPUs (AMD EPYC, Intel Xeon)."]}